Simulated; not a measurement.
{"formula": "HfTa4B6", "space_group": "Cmmm", "property": "optical response and colour of a metal", "method": {"name": "r²SCAN", "program": "dft", "known_error": "In our tests on 21 metals, its reflectance near 633 nm missed the measured one by 4 percentage points in the median, but by 19 to 28 in copper, TiN and AuAl₂, and in an earlier test by 38 in VN."}, "notes": ["The spectrum is that of independent particles, without local fields or spin–orbit coupling. The free electrons' damping isn't calculated, but taken as 0.1 eV. The transitions between bands are smeared by 0.1 eV, and their lifetimes, which would smooth peaks and dips, are left out.", "A reflectance is a flat surface's at normal incidence, and the colour is that of its mirror reflection in daylight. They and ε are means over polarisations. The film is free-standing and has that mean ε, and the sunlight is AM1.5G. The sphere is far smaller than the wavelength, and a value for a range is a mean over photon energy.", "The lowest plasmon is taken as the first energy at which ε₁ rises through zero with an ε₂ under 2, or under 5 if that zero is sharp. The strongest peak of energy loss can lie far higher. Over 8 eV ε₁ often grazes zero, so the plasmon can be many eV wide, and another zero could have counted. Its energy hasn't been tested against measurement."], "structure": {"cell": {"a": 3.153, "b": 22.791, "c": 3.32}, "sites": [["Hf", "2a", 0, 0, 0], ["Ta", "4i", 0, 0.3845, 0], ["Ta", "4j", 0, 0.1947, 0.5], ["B", "4i", 0, 0.2728, 0], ["B", "4j", 0, 0.0832, 0.5], ["B", "4j", 0, 0.4596, 0.5]], "relaxed_in": "r²SCAN", "starting_structure": "a calculated one, made by putting other elements into a structure from the Materials Project or the Crystallography Open Database and relaxing it with the learned potential PET-OMat"}, "values": {"unscreened_plasma_energy_of_free_electrons_eV": 4.25, "least_unscreened_plasma_energy_over_polarisations_eV": 4.05, "polarisation_of_plasmon_and_onset": "along a", "lowest_plasmon_eV": 23.0, "interband_onset_eV": null, "reflectance_percent": {"450 nm": 46, "550 nm": 51, "633 nm": 54, "650 nm": 54}, "permittivity_at_633_nm": {"ε1": 0.4, "ε2": 21}, "interband_ε2": {"0.5 eV": 61, "0.75 eV": 48, "1 eV": 36, "1.25 eV": 32, "1.5 eV": 28, "2 eV": 20, "3 eV": 13, "5 eV": 11}, "colour_CIELAB": {"L*": 77, "a*": 1, "b*": 6, "C*": 6}, "sunlight_absorbed_by_an_opaque_piece_percent": 43, "daylight_through_a_10_nm_film_percent": 25, "width_of_hyperbolic_range_eV": 0.0, "absorption_of_a_small_sphere_in_water_um2_per_um3": {"400 to 700 nm": 14, "700 to 1350 nm": 4.8}, "mean_interband_ε2_from_800_to_2500_nm": 40}, "ground_state": {"method": "r²SCAN", "program": "dft", "energy_above_hull_meV_per_atom": 12, "magnetic_order": "none"}, "notes_on_the_results": {"notes": ["The free electrons' plasma energy is 4.25 eV (4.6 along a, 4.1 along b and 4.0 along c). The plasmon is given for light polarised along a, where the crystal conducts best. That polarisation's ε₁ first rises through zero at 2.38 eV, but with an ε₂ of 15 that is too damped to count as a plasmon. The lowest zero that is sharp, or has little loss, is the plasmon at 23.00 eV.", "For light polarised along a, the ε₂ of the transitions between bands is already over 1 at 0.3 eV, the lowest energy that is looked at, so no onset is given. A clear window, in which it stays under 1 just above the plasmon, is looked for only where the plasmon lies under 5 eV.", "At 633 nm, by axis, ε is −0.88 + 18i along a, −0.09 + 24i along b and 2.2 + 20i along c. Depending on the polarisation, it reflects 53% along a, 57% along b and 52% along c, a contrast of 4 points by the unrounded values.", "The absorption of a small sphere of it in water has no strong, clear peak between 0.5 and 5 eV, but rises to 41 μm² per μm³ by 5 eV. The sphere's plasmon needs ε₁ near −3.5 and a small ε₂.", "From 5.85 eV to 8 eV, the highest that is looked at, ε₁ is negative for one polarisation and positive for another, and that is the widest of several such stretches. But to count as hyperbolic it has to be larger in size than ε₂ in both, and no such range is 0.05 eV wide. Within that stretch it comes nearest at 7.64 eV, where ε is −0.54 + 8.1i along a, 1.3 + 7.6i along b and −1.3 + 7.3i along c."]}, "run_times": {"this_property": ["r²SCAN single point with independent-particle optics (11 atoms, 630 k-points, 315-point k-mesh for the optics, 114 bands, k·p interpolation between the k-points): 76 s on 4 vCPUs (AMD EPYC)."]}}